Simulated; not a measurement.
{"formula": "ZnInAlS4", "space_group": "I-4", "property": "dielectric response", "method": {"name": "r²SCAN perturbation theory, at 0 K", "program": "dft", "known_error": "In our tests against measurements, in r²SCAN, electronic permittivities of main-group and closed-shell compounds were typically 4% too high (65 crystals), and static ones under 20 were 4% off (85, mostly measured at room temperature)."}, "notes": ["The indices and the reflectance, at normal incidence, hold well below the gap and above the vibrations, and the polarisability is by Clausius and Mossotti's relation. A single permittivity is a mean over directions, and the single index and the reflectance follow from the mean electronic permittivity. The principal indices are listed lowest first, and the birefringence is their spread.", "Tensors have x along a and y in the plane of a and b, and a Born tensor is that of the atom at its site's listed position, with a row for each direction of the field.", "The listed frequencies are harmonic, at Γ and transverse, with each degenerate set given once. Stability away from Γ wasn't calculated.", "The static permittivity is for a cell that keeps its shape, so it leaves out any part from a piezoelectric strain.", "The remaining notes are on the crystal's structure and ground state.", "The gap in r²SCAN is typically 20 to 30% too narrow, by our tests."], "structure": {"cell": {"a": 5.526, "c": 10.413}, "sites": [["Zn", "2a", 0, 0, 0], ["In", "2b", 0, 0, 0.5], ["Al", "2c", 0, 0.5, 0.25], ["S", "8g", 0.2345, 0.2444, 0.1354]], "relaxed_in": "r²SCAN", "starting_structure": "a calculated one, made by putting other elements into a structure from the Materials Project or the Crystallography Open Database and relaxing it with the learned potential PET-OMat"}, "values": {"static_permittivity": 8.31, "electronic_permittivity": 5.1, "ionic_permittivity": 3.21, "refractive_index": 2.26, "principal_refractive_indices": [2.248, 2.263, 2.263], "birefringence": 0.014, "reflectance_below_the_gap": 0.149, "electronic_polarisability_Å3_per_formula_unit": 21.9, "static_permittivity_tensor": [[8.4, 0, 0], [0, 8.4, 0], [0, 0, 8.12]], "electronic_permittivity_tensor": [[5.12, 0, 0], [0, 5.12, 0], [0, 0, 5.06]], "born_charges_e": [{"site": "Zn", "mean": 2.04, "tensor": [[2.16, -0.21, 0], [0.21, 2.16, 0], [0, 0, 1.79]]}, {"site": "In", "mean": 2.85, "tensor": [[2.96, 0.28, 0], [-0.28, 2.96, 0], [0, 0, 2.64]]}, {"site": "Al", "mean": 2.53, "tensor": [[2.28, -0.23, 0], [0.23, 2.28, 0], [0, 0, 3.04]]}, {"site": "S", "mean": -1.85, "tensor": [[-1.9, -0.29, 0.46], [-0.36, -1.8, -0.38], [0.5, -0.46, -1.87]]}], "infrared_active_frequencies_cm-1": [91, 103, 132, 203, 258, 259, 313, 342, 407, 446], "permittivity_that_each_adds": [0.05, 0.64, 0.27, 0.22, 0.36, 0.2, 0.71, 0.01, 0.38, 0.36], "other_optical_frequencies_cm-1": [216, 308, 356], "highest_polar_longitudinal_frequency_cm-1": 475}, "ground_state": {"method": "r²SCAN", "program": "dft", "energy_above_hull_meV_per_atom": 3, "magnetic_order": "none"}, "notes_on_the_results": {"notes": ["Of the 3.21 that the ions add to the mean permittivity, 0.71 comes from the vibration at 313 cm⁻¹ (kinetic energy 82% S and 12% In), 0.64 from that at 103 cm⁻¹ (50% S, 26% In and 19% Zn) and 0.38 from that at 407 cm⁻¹ (58% Al and 42% S). The polar vibrations' mean frequency, weighted by what each adds and taken over inverse squares, is 176 cm⁻¹. That leaves out those under 103 cm⁻¹, which together add only 0.05.", "The lowest optical vibration's kinetic energy is 45% Zn, 42% In and 12% S, and the highest one's 62% Al and 38% S."]}, "run_times": {"this_property": ["r²SCAN DFPT Γ-point phonons, permittivity and Born charges with their ground state (7 atoms, 5×5×5 k-mesh, further k-points of its own for the field's response): 33 s on 4 vCPUs (AMD EPYC 9R45)."]}}